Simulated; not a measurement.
{"formula": "Co3Al9Si", "space_group": "P6_3/mmc", "property": "relaxed structure and formation energy", "method": {"name": "r²SCAN", "program": "dft", "known_error": "On alloys and other crystals with few anions or none in our tests, it missed measured formation enthalpies by 0.05 eV per atom and volumes by 1.5% on average. Its competing phases and elements may have used one too. Put on one zero, their energies agreed within 0.13 meV per atom in nine of ten, but about one magnetic run in fifty ended in another state."}, "notes": ["A learned potential took the relaxation's first steps, and DFT finished it. No distortion of lower symmetry was looked for, except any that an order of spins or orbitals brings, so the crystal may be unstable against one.", "The hull is built from a list of measured and predicted phases of these elements, in the same method. Most of those were relaxed by a learned potential and then loosely by DFT, which in a few left the potential's cell as it was.", "In our tests the cohesive energies of 22 transition metals missed by 0.4 eV per atom on average, and a compound carries its elements' errors in proportion.", "The states at the Fermi level are averaged over about 0.1 eV.", "A label such as Al1 counts that element's sites, in the structure's order.", "The formation energy is relative to ferromagnetic fcc Co (lower in r²SCAN than its usual form), fcc Al and diamond Si.", "Our list of phases has no other structure of this formula, so none was compared.", "r²SCAN puts the magnetic metals Cr, Fe and Co too low in energy beside many of their compounds, so one that has been made can seem unstable, most of all where that element is among its competing phases. In our tests, the formation energies of CoSb, Co₂P, Zr₂Co, HfCo₂, FeGe, FeSi and Cr₃Si lay about 0.1 to 0.2 eV per atom above measured ones, but those of Pt's alloys with Cr or Fe (CrPt₃, FePt, FePt₃ and Fe₃Pt) lay about as far below."], "values": {"formation_energy_eV_per_atom": -0.33, "energy_above_hull_meV_per_atom": 8, "cohesive_energy_eV_per_atom": 4.27, "band_gap_eV": 0.0, "states_at_fermi_level_per_eV_per_atom": 0.24, "unenhanced_sommerfeld_coefficient_mJ_per_K2_per_mol_of_atoms": 0.56, "density_g_per_cm3": 4.25, "volume_Å3_per_atom": 13.44, "magnetic_order": "none", "dimensions_of_bonding": 3, "is_polar": false, "nearest_neighbours_Å": {"Co–Al": 2.37, "Co–Si": 2.41}, "neighbours": {"Co": "8 Al (2 at 2.37, 2 at 2.53 and 4 at 2.65 Å), 2 Si at 2.41 Å and 2 Co at 2.68 Å [icosahedron]", "Al1": "2 Co at 2.37 Å (168° apart) and 10 Al (4 at 2.71, 2 at 2.79 and 4 at 2.84 Å)", "Al2": "3 Co (1 at 2.53 and 2 at 2.65 Å), 1 Si at 2.63 Å and 9 Al at 2.71 to 2.91 Å", "Si": "6 Co at 2.41 Å and 6 Al at 2.63 Å [icosahedron]"}, "shortest_distances_of_other_pairs_Å": {"Si–Si": 3.69}, "lowest_mixture_of_other_formulas": [{"formula": "CoAl3", "space_group": "P6_3/mmc", "share_of_atoms": 0.376, "formation_energy_eV_per_atom": -0.366, "structure_is_by_analogy": true}, {"formula": "Co2Al9", "space_group": "P2_1/c", "share_of_atoms": 0.329, "formation_energy_eV_per_atom": -0.283, "structure_is_from": "the Materials Project"}, {"formula": "Co6Al11Si6", "space_group": "P2_1/c", "share_of_atoms": 0.295, "formation_energy_eV_per_atom": -0.366}], "energy_above_that_mixture_meV_per_atom": 8}, "structure": {"cell": {"a": 7.39, "c": 7.389}, "sites": [["Co", "6h", 0.1209, 0.2418, 0.25], ["Al", "6h", 0.4594, 0.9188, 0.25], ["Al", "12k", 0.2021, 0.4042, 0.5625], ["Si", "2a", 0, 0, 0]], "relaxed_in": "r²SCAN", "before_relaxation": {"source": "a guess, made by putting other elements into another crystal's structure, and relaxing or resizing it with learned potentials", "space_group": "P6_3/mmc", "cell": {"a": 7.371, "c": 7.43}, "sites": [["Co", "6h", 0.1213, 0.2426, 0.25], ["Al", "6h", 0.4598, 0.9196, 0.25], ["Al", "12k", 0.2022, 0.4044, 0.5638], ["Si", "2a", 0, 0, 0]]}}, "notes_on_the_results": {"notes": ["The relaxed crystal is itself among the listed phases, one built by analogy with a form of Mn₃Al₉Si.", "No lower state came from starting with parallel or opposed spins."]}, "run_times": {"relaxation_and_ground_state": ["The learned potential PET-OMat, first guess at the structure, which DFT may not use (26 atoms): 8 s on 4 vCPUs (Intel Xeon).", "r²SCAN single point, 3 runs (26 atoms): from 13 s (5×5×5 k-mesh, light settings) to 24 s (3×3×3 k-mesh, spin-polarised) on 4 vCPUs (AMD EPYC), summing to 53 s.", "r²SCAN single point, 8 runs: from 9 s (26 atoms, 5×5×5 k-mesh, spin-polarised, light settings) to 36 s (52 atoms, 90 k-points, spin-polarised, light settings) on 16 vCPUs (AMD EPYC), summing to 2.5 min.", "r²SCAN relaxation (26 atoms, 5×5×5 k-mesh, 6 steps): 10 s on 16 vCPUs (AMD EPYC).", "r²SCAN single point with band energies (26 atoms, 162 k-points, bands at 80 k-points): 17 s on 16 vCPUs (AMD EPYC).", "Together these used 51 vCPU-minutes."]}}